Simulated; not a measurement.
{"property": "binding energies and charge levels of a defect pair", "host": "α-quartz SiO₂", "formula": "SiO2", "space_group": "P3_221", "defect": "N on a site of O next to an interstitial Cu", "symbol": "N_O–Cu_i", "method": "The defects' values and the gaps are calculated by DFT, and not measured. The main ones are the hybrid HSE06's, with PBE0's and r²SCAN's beside them where those were obtained. The program is the DFT code, a plane-wave PAW code, at 420 eV, with one mean-value k-point in each supercell. In every functional the cell is held at r²SCAN's lattice, and the host's sites and the distances between them are r²SCAN's. At each charge r²SCAN relaxed many starts in the small cell (sites, bonds made or broken, spins and random moves), and the best of those in the main cell. HSE06 then relaxed the best few at the charges that might be stable, with further starts where a carrier might settle on one atom. PBE0, whose gap is wider, relaxed HSE06's lowest states again. Charged cells have Kumagai and Oba's correction (Phys. Rev. B 89, 195205), by our own code, with the static permittivity. Band edges are the perfect crystal's in the same functional, a hybrid's from a coarse mesh plus r²SCAN's change to a fine one, and they aren't shifted to the measured gap. As a check of the size, r²SCAN's lowest structures were relaxed again in the large cell. There is no spin–orbit coupling, dispersion term or vibrational energy. Each run's spin is collinear and fixed. Open shells with no net spin were tried only on dangling bonds in a covalent crystal, or where some moments had turned over by themselves. Holes on separate anions were mostly tried only with parallel spins, so their net spin is undecided.", "known_error": "Against 60 measured levels of pairs, most of them in Si and none a deep one in an oxide, this method's HSE06 missed by 0.09 eV on average and by at most 0.42, so close levels or spins may be in the wrong order, and 14 of the 60 came out metastable or at or beyond a band's edge. Against 18 measured binding energies HSE06 missed by 0.21 eV on average and by at most 0.74, nearly always binding too strongly. Other functionals' values weren't checked against measurements. Levels in wide-gap oxides and nitrides are probably less sure, since they move with the share of exact exchange. The large cell moved about 95% of r²SCAN's levels and bindings by 0.09 eV or less, though it tends to move a layered host's further. Searching 61 defects again, with three times the random moves, found a lower state in HSE06 for 5 of them, by 0.2 to 0.5 eV, and at 7 of 183 stable charges.", "definitions": "The two parts are nearest neighbours of their kinds of site, and an interstitial lies beside its partner or on an atom beside it. A binding energy is the separate parts' energy less the pair's, so it's positive where they attract. At a fixed charge the parts share it in the cheapest way that their counted states allow, which may leave a hole (h⁺) or an electron (e⁻) to the crystal. At a given Fermi level each has its own stable charge, and electrons come and go at that level. A neutral defect is the lowest of its neutral state and its charged ones with their carriers given to the crystal, at the band's edge or self-trapped. Each charge has the lowest sites, shape and spin that were found for it, so a level may join states on unlike sites. Levels are thermodynamic. Stable charges, structures and unlabelled values are HSE06's. A level at or just beyond an edge is of a localised state, and may lie inside the real gap, above all where HSE06's is too narrow. Another functional's values are for the same charges, from its own valence band, and may lie outside its own gap. They're left out where no such state was obtained in it, or its lowest isn't counted. A state isn't counted if a carrier has over 30% of its weight spread on the far half of the atoms, so shallow, hydrogen-like levels are missing, and such a donor or acceptor shows as charged across the gap. Nor is one in which the host breaks down at an extreme charge, by joining its anions with more holes than the parts bring or by further atoms leaving their sites, though most that have a milder charge's shape do count, as do most pairs with v_O at +2. Such states weren't searched in full. A state's energy is its cell's less the perfect cell's, with its electrons exchanged at the valence band's top and no reservoir for its atoms. Its nearest atoms are in Å from its middle. An atom's moment is the spin in its share of the cell, which can be a neighbour's dangling bond's. A small v is a vacancy.", "notes_with_values_in_HSE06_unless_they_name_another_method": ["Some of these results are doubtful; see the notes after them."], "band_gap_eV": {"HSE06": 7.78, "PBE0": 8.55, "r2SCAN": 6.6}, "binding_energies": {"at_fixed_charge": [{"reaction": "N_O(0) + Cu_i(+2) → N_O–Cu_i(+2)", "binding_eV": {"HSE06": 0.8, "PBE0": 0.79, "r2SCAN": 0.96, "r2SCAN_in_the_large_cell": 0.94}}, {"reaction": "N_O(0) + Cu_i(+1) → N_O–Cu_i(+1)", "binding_eV": {"HSE06": 1.48, "PBE0": 1.47, "r2SCAN": 1.58, "r2SCAN_in_the_large_cell": 1.59}}, {"reaction": "N_O(-1) + Cu_i(+1) → N_O–Cu_i(0)", "binding_eV": {"HSE06": 2.32, "PBE0": 2.32, "r2SCAN": 2.32, "r2SCAN_in_the_large_cell": 2.33}}, {"reaction": "N_O(-1) + Cu_i(-1) → N_O–Cu_i(-2)", "binding_eV": {"HSE06": 0.4, "PBE0": 0.4, "r2SCAN": 0.45, "r2SCAN_in_the_large_cell": 0.49}}], "by_fermi_level_in_HSE06": [{"fermi_level": "the valence band's top", "reaction": "N_O(+1) + Cu_i(+2) + e⁻ → N_O–Cu_i(+2)", "binding_eV": {"HSE06": -0.52}}, {"fermi_level": "mid-gap", "reaction": "N_O(-1) + Cu_i(+1) → N_O–Cu_i(0)", "binding_eV": {"HSE06": 2.32}}, {"fermi_level": "the conduction band's bottom", "reaction": "N_O(-1) + Cu_i(-1) → N_O–Cu_i(-2)", "binding_eV": {"HSE06": 0.4}}], "between_neutral_defects_in_HSE06": {"binding_eV": {"HSE06": 5.04}, "with_their_carriers_in_the_crystal": []}}, "stable_charges_in_HSE06": [2, 1, 0, -2], "charge_transition_levels": [{"transition": "(+2/+1)", "above_valence_band_eV": {"HSE06": 0.69, "PBE0": 1.08, "r2SCAN": -0.11, "r2SCAN_in_the_large_cell": -0.1}, "below_conduction_band_in_HSE06_eV": 7.09}, {"transition": "(+1/0)", "above_valence_band_eV": {"HSE06": 2.91, "PBE0": 3.29, "r2SCAN": 2.17, "r2SCAN_in_the_large_cell": 2.16}, "below_conduction_band_in_HSE06_eV": 4.88}, {"transition": "(0/-2)", "above_valence_band_eV": {"HSE06": 6.82, "PBE0": 7.21, "r2SCAN": 5.89, "r2SCAN_in_the_large_cell": 5.89}, "below_conduction_band_in_HSE06_eV": 0.97}], "levels_of_metastable_charges_between": [{"transition": "(0/-1)", "above_valence_band_eV": {"HSE06": 7.44, "r2SCAN": 6.43}, "below_conduction_band_in_HSE06_eV": 0.34}, {"transition": "(-1/-2)", "above_valence_band_eV": {"HSE06": 6.19, "r2SCAN": 5.35}, "below_conduction_band_in_HSE06_eV": 1.59}], "parts_alone": {"N_O": {"stable_charges_in_HSE06": [1, 0, -1], "charge_transition_levels": [{"transition": "(+1/0)", "above_valence_band_eV": {"HSE06": 1.32, "PBE0": 1.71, "r2SCAN": 0.52, "r2SCAN_in_the_large_cell": 0.52}, "below_conduction_band_in_HSE06_eV": 6.47}, {"transition": "(0/-1)", "above_valence_band_eV": {"HSE06": 3.74, "PBE0": 4.14, "r2SCAN": 2.9, "r2SCAN_in_the_large_cell": 2.91}, "below_conduction_band_in_HSE06_eV": 4.04}]}, "Cu_i": {"stable_charges_in_HSE06": [2, 1, -1], "charge_transition_levels": [{"transition": "(+2/+1)", "above_valence_band_eV": {"HSE06": 1.38, "PBE0": 1.76, "r2SCAN": 0.52, "r2SCAN_in_the_large_cell": 0.55}, "below_conduction_band_in_HSE06_eV": 6.41}, {"transition": "(+1/-1)", "above_valence_band_eV": {"HSE06": 5.85, "PBE0": 6.25, "r2SCAN": 4.95, "r2SCAN_in_the_large_cell": 4.97}, "below_conduction_band_in_HSE06_eV": 1.93}], "levels_of_metastable_charges_between": [{"transition": "(+1/0)", "above_valence_band_eV": {"HSE06": 6.47, "r2SCAN": 5.47}, "below_conduction_band_in_HSE06_eV": 1.32}, {"transition": "(0/-1)", "above_valence_band_eV": {"HSE06": 5.24, "r2SCAN": 4.44}, "below_conduction_band_in_HSE06_eV": 2.54}]}}, "states": [{"method": "HSE06", "charge": 2, "stable_for_fermi_levels_eV": [0.0, 0.69], "net_spin_μB": 2, "structure": "One N lies on a 2-fold site of O, with 2 Si at 1.76 to 1.77 Å and 1 Cu at 1.85 Å. One Cu lies between the sites, with 1 N at 1.85 Å and 4 O at 1.91 to 2.42 Å. Those two atoms are 1.85 Å apart. Its largest moments, in μB, are 0.93 on N and 0.76 on Cu.", "energy_eV": {"HSE06": -6441.956}, "of_which_Kumagai_Oba_correction_eV": 1.723, "nearest_atoms": ["N 0.81 -0.44 0.10", "Cu -0.81 0.44 -0.10", "Si 1.88 0.71 0.91", "Si 0.69 -1.73 -1.10", "O -2.45 1.36 -0.42", "O -2.14 0.00 1.60"], "next_state_found": {"method": "HSE06", "higher_by_eV": {"HSE06": 0.03}, "net_spin_μB": 2, "structure": "One Cu lies between the sites, with 4 O at 1.92 to 2.47 Å and 1 N at 1.98 Å. One N lies 0.55 Å from a 2-fold site of O, with 2 Si at 1.77 to 1.78 Å and 1 Cu at 1.98 Å. Those two atoms are 1.98 Å apart. Its largest moments, in μB, are 0.98 on N and 0.73 on Cu."}}, {"method": "HSE06", "charge": 1, "stable_for_fermi_levels_eV": [0.69, 2.91], "net_spin_μB": 1, "structure": "One Cu lies between the sites, with 1 N at 1.81 Å and 3 O at 1.93 to 2.32 Å. One N lies on a 2-fold site of O, with 2 Si at 1.68 Å and 1 Cu at 1.81 Å. Those two atoms are 1.81 Å apart. Its largest moments, in μB, are 0.65 on Cu and 0.21 on N.", "energy_eV": {"HSE06": -6441.268}, "of_which_Kumagai_Oba_correction_eV": 0.499, "nearest_atoms": ["Cu -0.73 0.49 -0.24", "N 0.73 -0.49 0.24", "Si 0.64 -1.72 -0.90", "Si 1.75 0.62 0.98", "O -2.47 1.33 -0.21", "O -0.55 2.29 -1.48"], "next_state_found": {"method": "HSE06", "higher_by_eV": {"HSE06": 0.5}, "net_spin_μB": 1, "structure": "One Cu lies between the sites, with 1 N at 1.80 Å, 3 O at 2.01 to 2.37 Å and 2 Si at 2.50 to 2.59 Å. One N lies on a 2-fold site of O, with 2 Si at 1.69 to 1.70 Å and 1 Cu at 1.80 Å. Those two atoms are 1.80 Å apart. Its largest moments, in μB, are 0.53 on Cu and 0.36 on N."}}, {"method": "HSE06", "charge": 0, "stable_for_fermi_levels_eV": [2.91, 6.82], "net_spin_μB": 0, "structure": "One N lies on a 2-fold site of O, with 2 Si at 1.65 Å and 1 Cu at 1.84 Å. One Cu lies between the sites, with 1 N at 1.84 Å and 1 O at 1.91 Å. Those two atoms are 1.84 Å apart.", "energy_eV": {"HSE06": -6438.362}, "of_which_Kumagai_Oba_correction_eV": 0, "nearest_atoms": ["N 0.80 -0.44 0.11", "Cu -0.80 0.44 -0.11", "Si 1.78 0.72 0.76", "Si 0.72 -1.60 -1.07", "O -2.41 1.45 -0.34"], "next_state_found": {"method": "HSE06", "higher_by_eV": {"HSE06": 0.17}, "net_spin_μB": 0, "structure": "One Cu lies between the sites, with 1 N at 1.88 Å, 3 O at 1.91 to 2.48 Å and 1 Si at 2.58 Å. One N lies on a 2-fold site of O, with 2 Si at 1.65 to 1.66 Å and 1 Cu at 1.88 Å. Those two atoms are 1.88 Å apart."}}, {"method": "HSE06", "charge": -1, "stable_for_fermi_levels_eV": null, "net_spin_μB": 1, "structure": "One Cu lies between the sites, with 1 N at 1.90 Å, 3 Si at 2.31 to 2.88 Å and 3 O at 2.36 to 2.74 Å. One N lies on a 2-fold site of O, with 2 Si at 1.64 Å and 1 Cu at 1.90 Å. Those two atoms are 1.90 Å apart. Its largest moments, in μB, are 0.30 on Cu, 0.25 on Si and 0.14 on O.", "energy_eV": {"HSE06": -6430.923}, "of_which_Kumagai_Oba_correction_eV": 0.195}, {"method": "HSE06", "charge": -2, "stable_for_fermi_levels_eV": [6.82, 7.78], "net_spin_μB": 0, "structure": "One O lies between the sites, with 2 Si at 1.59 to 1.68 Å. One Si lies between the sites, with 3 O at 1.59 to 1.65 Å, 1 N at 1.66 Å and 1 Cu at 2.62 Å. One O lies between the sites, with 2 Si at 1.58 to 1.72 Å. One Cu lies between the sites, with 1 N at 1.90 Å and 2 Si at 2.17 to 2.62 Å. One N lies 0.34 Å from a 2-fold site of O, with 2 Si at 1.64 to 1.66 Å and 1 Cu at 1.90 Å. A 2-fold site of O is empty, 1.16 Å from the O, 2.43 Å from the Si and 1.22 Å from the O. A 4-fold site of Si is empty, 2.86 Å from the O, 1.26 Å from the Si and 4.64 Å from the O. A 2-fold site of O is empty, 4.45 Å from the O, 2.86 Å from the Si and 6.21 Å from the O.", "energy_eV": {"HSE06": -6424.73}, "of_which_Kumagai_Oba_correction_eV": 1.032, "nearest_atoms": ["O 0.68 -1.41 -0.79", "Si 0.50 -0.18 0.21", "O -1.03 -2.51 -1.97", "Cu -0.18 2.14 1.22", "N -0.57 1.00 -0.25", "Si 0.28 -3.03 -0.99", "Si 1.17 3.11 2.62", "Si -1.41 -1.28 -2.87", "Si -2.08 0.93 -0.89", "O 0.14 -0.78 1.69", "O 2.00 0.50 0.31", "O -2.40 -1.96 -3.98"], "next_state_found": {"method": "HSE06", "higher_by_eV": {"HSE06": 0.05}, "net_spin_μB": 0, "structure": "One Si lies between the sites, with 3 O at 1.61 to 1.64 Å, 1 N at 1.66 Å and 1 Cu at 2.63 Å. One O lies between the sites, with 3 Si at 1.64 to 1.93 Å. One Cu lies between the sites, with 1 N at 1.93 Å, 2 Si at 2.22 to 2.63 Å and 1 O at 2.84 Å. One N lies 0.30 Å from a 2-fold site of O, with 2 Si at 1.65 to 1.66 Å and 1 Cu at 1.93 Å. A 4-fold site of Si is empty, 1.33 Å from the Si, 2.96 Å from the O and 1.39 Å from the Cu. A 2-fold site of O is empty, 2.93 Å from the Si, 4.54 Å from the O and 1.00 Å from the Cu. The two empty sites are 1.61 Å apart."}}], "search": {"charges_tried": [-4, -3, -2, -1, 0, 1, 2, 3, 4], "r2SCAN_relaxations_in_the_small_cell": 507, "r2SCAN_relaxations_in_the_main_cell": 56, "HSE06_relaxations": 23}, "host_crystal": {"lattice": "relaxed in r²SCAN", "primitive_cell_Å": ["4.9208 0.0000 0.0000", "-2.4604 4.2615 0.0000", "0.0000 0.0000 5.4165"], "atoms_Å": ["Si 2.3079 0.0000 3.6110", "Si -1.1539 1.9987 1.8055", "Si 1.3064 2.2628 0.0000", "O -1.0889 3.1153 2.9720", "O 0.3069 1.7608 1.1665", "O 0.7820 3.6469 4.7775", "O 3.2424 0.6146 2.4444", "O 1.3715 1.1462 4.2499", "O 2.7673 2.5007 0.6389"], "static_permittivity_in_r2SCAN_xx_yy_zz": [4.4, 4.4, 4.6], "supercells": {"small": {"atoms": 72, "nearest_image_Å": 10.1}, "main": {"atoms": 144, "nearest_image_Å": 13, "matrix": [[-2, 1, 0], [-2, -3, 0], [2, 1, 2]], "k_point": [0.23, -0.23, -0.25]}, "large": {"atoms": 288, "nearest_image_Å": 16.9}}}, "notes_on_the_results": {"notes_with_values_in_HSE06_unless_they_name_another_method": ["N_O–Cu_i(-2) has more of the host's atoms off their sites than at 0, so its further carriers may be held by the rearranged host as much as by the defect.", "Cu_i(-1) has more of the host's atoms off their sites than at +1, so its further carriers may be held by the rearranged host as much as by the defect."]}, "run_times": ["search of many r²SCAN relaxations, four at a time, in the small cell, 12 runs (72 to 73 atoms): 550 to 2,409 s each on 16 vCPUs (AMD EPYC).", "r²SCAN relaxation, in the main cell, 57 runs: 29 to 312 s each on 8 vCPUs (AMD EPYC, Intel Xeon).", "HSE06 band edges, in the primitive cell (9 atoms): 14 s on 32 vCPUs (AMD EPYC).", "r²SCAN band edges, in the primitive cell, 2 runs (9 atoms): 5 to 16 s each on 32 vCPUs (AMD EPYC).", "HSE06 relaxation, in the main cell, 24 runs: 5 to 22 s each on one H100.", "r²SCAN relaxation, in the large cell: 27 s on 32 vCPUs (AMD EPYC).", "r²SCAN relaxation, in the large cell, 4 runs: 6 to 10 s each on one H100.", "PBE0 relaxation, in the main cell, 5 runs: 5 to 8 s each on one H100.", "PBE0 band edges, in the primitive cell (9 atoms): 12 s on 32 vCPUs (AMD EPYC)."]}